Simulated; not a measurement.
{"formula": "ScPtCuSn", "space_group": "F-43m", "property": "Bader charges", "method": {"name": "r²SCAN, with Bader's analysis of the density", "program": "our DFT code", "known_error": "In our tests on over 100 crystals, our DFT code's and VASP's mean charges of an element differed by 0.01 e in the median, and by about 0.3 e at most, in perchlorates, where our DFT code's match a calculation with all the electrons."}, "notes": ["A Bader charge is not an oxidation state: in a salt it's usually smaller, and in an alloy it also counts how the atoms share the space.", "Our own script averages the atoms' charges, and gives any maximum of the density on a bond between two like atoms of a non-metal or metalloid to those atoms.", "Electrons between the atoms, as in an electride, count as an atom's unless the density has a maximum there.", "The values leave out spin–orbit coupling."], "structure": {"cell": {"a": 6.476}, "sites": [["Sc", "4a", 0, 0, 0], ["Pt", "4c", 0.25, 0.25, 0.25], ["Cu", "4d", 0.75, 0.75, 0.75], ["Sn", "4b", 0.5, 0.5, 0.5]], "relaxed_in": "r²SCAN", "starting_structure": "a calculated one from the Open Quantum Materials Database"}, "values": {"mean_charges_e": {"Sc": 1.59, "Pt": -1.58, "Cu": -0.25, "Sn": 0.24}, "mean_basin_volumes_Å3": {"Sc": 10.4, "Pt": 23.7, "Cu": 14.8, "Sn": 19.0}}, "ground_state": {"method": "r²SCAN", "program": "our DFT code", "energy_above_hull_meV_per_atom": 128, "magnetic_order": "none"}, "run_times": {"this_property": ["Our DFT code, r²SCAN single point with Bader charges (4 atoms, 15×15×15 k-mesh): 13 s on 4 vCPUs (AMD EPYC)."]}}